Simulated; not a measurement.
{"material": "amorphous SiO₂/largely crystalline HfO₂ with an oxide layer of 50% Tm and 50% Zr", "family": "dipole layers between amorphous silica and largely crystalline hafnia", "design": {"dopant": "Tm", "codopant": "Zr", "share": 50}, "added_cations_1e14_per_cm2": {"Tm": 3.63, "Zr": 3.63}, "method": "Learned potentials made this structure. NEP89 quenched the two films, and PET-MAD relaxed them, and then, with every mass set to 25 u, melted the middle of the stack at 5000 K, held it at 3200 K for 4.5 ps, cooled it to 1400 K in 9 ps and then to 100 K, and relaxed it. r²SCAN in our DFT code at 500 eV (PAW, Γ point, dipole correction) then relaxed it for up to 12 steps, towards 0.12 eV/Å. Atoms tagged 0 stayed where the potentials put them, and those tagged 2 moved as one body. The undoped stacks' and crystalline oxides' values were calculated beforehand in our DFT code, with the same PAW files. A threshold shift is the vacuum step of a blank, which is the same stack with a layer of HfO₂, less this stack's. The learned potential is poor for open 4f shells, so it melted Lu in place of Tm, and only the DFT relaxation tells the two apart. There Tm is trivalent, with its 4f electrons held in the core, so their levels are left out of the gap.", "check_against_measurements": "This method missed its check: for six elements, differences between mean shifts were 0.32 V off, where 0.25 was allowed and predicting no change gives 0.44. That supports a large change's direction, and not its size. The other quantities are unchecked. No measured shift was compared for Tm. No measured shift was compared for Zr.", "limits": "There is no silicon channel, gate metal or fixed charge, and the layer was put at the interface by hand. The potentials have no explicit long-range electrostatics. PET-MAD's energies favour large dipoles more than r²SCAN's do, so it probably exaggerates differences between layers. The slab's free faces can set its gap. The melt's height is fixed by an assumed volume for each oxide, which the added thickness mostly repeats.", "note": "This is one small glass. Its step scatters from glass to glass by 0.6 to 1.2 V, depending on the layer, so only the mean of many is a prediction. A state's shares are as our DFT code divides it among the atoms, and another division would give other shares.", "caution": "Some of these results are doubtful; see the notes after them.", "zero_of_the_shifts": "The blank only adds HfO₂ to HfO₂, which should shift nothing, yet its vacuum step lies 0.26 ± 0.05 V from that of the stack with no layer, for an unknown cause. So the zero of these shifts is unsure by about that much, and those from the blank were mostly more negative than the measured ones. This layer's mean shift is negative from the blank and positive from the stack with no layer, so the calculation doesn't show which way it moves a threshold.", "threshold_shift_of_all_cells_V": {"mean": -0.135, "standard_error": 0.071, "cells": 128, "mean_from_the_stack_with_no_layer": 0.13}, "r2SCAN": {"vacuum_step_hafnia_less_silica_eV": -1.863, "slab_gap_eV": 4.165, "highest_filled_state_shares": {"O": 0.95, "Si": 0.01, "Hf": 0.01, "Zr": 0.01, "Tm": 0.02}, "lowest_empty_state_shares": {"O": 0.39, "Si": 0.0, "Hf": 0.6, "Zr": 0.01, "Tm": 0.0}, "threshold_shift_V": 0.847, "largest_force_left_eV_per_angstrom": 0.098, "dopants": {"Tm": {"effective_coordination_number": 4.99, "oxygen_bond_angstrom": 2.17, "share_of_its_oxygens_on_Si": 0.28, "share_of_its_oxygens_on_Hf": 0.67}, "Zr": {"effective_coordination_number": 5.71, "oxygen_bond_angstrom": 2.113, "share_of_its_oxygens_on_Si": 0.32, "share_of_its_oxygens_on_Hf": 0.63}}, "Si_O_Si_bridges": 41, "oxygens_on_one_Si": 14, "O_O_bonds": 0}, "structure_from_the_learned_potentials": {"cell_angstrom": [10.5, 10.5, 29.0], "elements": "O Si O O O Si Si Si Si O O Si O O O O Si O O O O O O Si O Si O O O O O Si O O O O Si O O Si O O Si O Si Si O O O Si Si Si Si O Si Si O Si O O O Si Si O O O O O O O O O O Hf O O O Hf Hf Hf O O O Hf O O O O Hf Hf Hf Hf O Hf Hf O O O O O Hf Hf O O O Hf Hf Hf O O O O O O O Hf O O O O O O O Hf O O Hf Hf Hf O O Hf O O O O Hf O O O O O O Hf O O O Zr O O Tm O O O O O O O O O Zr Tm Tm Tm Zr Zr", "tags": "1001110111111100000110001101011101111010101110000101000111010000011100012222111221212111111121221122212122212222111211122112121221112211221122121111111111111111111111", "positions_angstrom": [[6.649, 10.307, 11.334], [4.524, 10.298, 5.726], [1.972, 4.996, 6.272], [3.272, 10.405, 9.753], [2.158, 5.708, 10.526], [4.385, 3.843, 12.2], [3.104, 3.962, 6.842], [0.749, 5.611, 11.334], [6.129, 9.128, 12.326], [0.992, 9.057, 9.938], [0.698, 6.197, 12.808], [1.386, 2.545, 11.904], [2.931, 3.085, 12.453], [7.268, 4.584, 10.756], [4.598, 0.019, 7.364], [3.506, 0.895, 5.062], [0.924, 6.164, 6.737], [7.426, 4.479, 6.119], [9.435, 8.549, 8.436], [1.55, 4.923, 15.165], [9.688, 0.203, 17.078], [1.912, 10.171, 6.667], [0.801, 6.593, 8.306], [9.848, 1.529, 6.07], [9.136, 0.272, 12.252], [8.066, 3.86, 14.629], [3.828, 8.836, 5.502], [7.787, 2.104, 10.884], [4.62, 3.964, 6.175], [1.741, 7.547, 16.533], [4.394, 6.627, 9.568], [0.126, 7.752, 9.301], [3.237, 8.404, 8.02], [5.734, 2.967, 12.283], [0.586, 3.906, 11.463], [9.857, 5.799, 16.27], [1.899, 10.274, 10.634], [7.57, 10.186, 7.319], [8.169, 3.591, 13.041], [2.565, 8.672, 6.546], [1.387, 1.383, 10.739], [9.697, 3.078, 6.476], [7.242, 3.31, 11.75], [5.89, 7.759, 11.451], [5.735, 7.459, 9.858], [2.15, 1.126, 5.945], [9.974, 0.565, 7.383], [9.91, 5.659, 6.353], [6.497, 2.114, 6.706], [3.494, 5.322, 9.718], [7.138, 0.727, 6.135], [8.091, 0.533, 11.087], [8.919, 4.444, 6.825], [8.658, 4.427, 8.443], [4.135, 9.626, 8.648], [7.275, 4.97, 9.186], [5.492, 8.914, 9.186], [3.252, 7.208, 17.028], [6.092, 4.233, 8.321], [2.253, 9.921, 12.165], [2.488, 2.455, 6.841], [8.942, 10.105, 8.201], [6.124, 3.7, 6.778], [1.508, 7.546, 6.063], [8.492, 1.073, 5.291], [6.971, 6.587, 9.221], [8.72, 0.147, 9.667], [10.246, 6.664, 10.493], [3.309, 4.565, 8.307], [6.03, 0.002, 5.19], [0.724, 1.404, 5.213], [4.346, 4.369, 10.706], [3.556, 2.7, 22.12], [5.306, 3.817, 22.401], [0.06, 5.227, 21.919], [5.3, 5.188, 23.87], [1.8, 7.356, 20.188], [5.225, 4.421, 18.232], [7.064, 7.276, 19.903], [7.059, 1.234, 23.51], [7.057, 10.477, 21.928], [6.888, 3.172, 18.158], [1.805, 10.438, 23.882], [3.741, 7.133, 19.838], [7.054, 7.951, 22.111], [7.193, 0.676, 18.284], [0.658, 9.331, 14.421], [3.493, 1.591, 14.806], [0.452, 9.26, 16.611], [3.675, 2.0, 20.017], [10.426, 6.839, 19.651], [3.291, 1.273, 16.907], [3.545, 5.228, 21.919], [8.124, 6.755, 16.656], [8.81, 3.816, 22.404], [8.803, 5.19, 23.871], [3.954, 2.8, 18.212], [5.276, 3.456, 20.275], [8.812, 10.438, 23.88], [5.307, 10.438, 23.884], [5.304, 9.068, 22.411], [5.357, 9.983, 18.641], [3.554, 10.476, 21.927], [4.08, 7.09, 15.657], [0.059, 2.701, 22.121], [3.55, 6.479, 23.504], [1.807, 3.818, 22.407], [7.139, 2.175, 19.87], [0.058, 10.478, 21.923], [0.053, 7.952, 22.114], [5.31, 2.381, 23.93], [1.799, 7.631, 23.934], [0.347, 4.962, 18.818], [5.236, 8.567, 20.298], [4.984, 0.105, 16.752], [3.558, 1.231, 23.51], [9.06, 1.318, 19.97], [3.301, 0.402, 18.81], [6.996, 8.611, 18.399], [1.809, 2.38, 23.938], [5.305, 7.628, 23.932], [10.452, 8.402, 18.399], [3.875, 8.315, 18.12], [7.052, 6.481, 23.5], [1.95, 2.829, 16.522], [7.049, 5.227, 21.915], [2.116, 0.211, 13.958], [8.805, 9.069, 22.407], [0.059, 1.229, 23.511], [9.802, 2.707, 17.829], [5.469, 6.012, 19.636], [10.318, 2.988, 19.722], [7.061, 2.702, 22.117], [8.8, 7.63, 23.931], [9.379, 8.19, 15.721], [1.814, 2.908, 20.286], [1.803, 9.069, 22.408], [3.552, 7.951, 22.12], [5.475, 0.927, 20.071], [8.835, 8.294, 20.411], [1.803, 5.189, 23.881], [8.808, 2.381, 23.937], [2.064, 10.402, 16.156], [0.053, 6.482, 23.504], [8.634, 3.784, 20.362], [4.427, 4.309, 16.126], [7.695, 5.449, 14.823], [3.017, 3.637, 14.861], [1.05, 1.775, 13.329], [4.907, 9.558, 13.314], [9.014, 9.841, 14.058], [7.672, 0.384, 15.339], [6.383, 5.612, 17.086], [4.418, 4.806, 13.538], [9.388, 3.283, 15.42], [6.598, 7.624, 15.64], [8.455, 6.409, 18.724], [3.389, 5.934, 18.096], [6.929, 3.004, 15.397], [7.326, 8.836, 13.399], [8.062, 1.857, 16.689], [8.869, 9.944, 18.923], [5.982, 9.556, 15.13], [0.57, 6.798, 14.75], [5.579, 5.8, 15.212], [0.336, 4.132, 16.772]]}, "structure_after_r2SCAN": {"cell_angstrom": [10.5, 10.5, 29.0], "elements": "O Si O O O Si Si Si Si O O Si O O O O Si O O O O O O Si O Si O O O O O Si O O O O Si O O Si O O Si O Si Si O O O Si Si Si Si O Si Si O Si O O O Si Si O O O O O O O O O O Hf O O O Hf Hf Hf O O O Hf O O O O Hf Hf Hf Hf O Hf Hf O O O O O Hf Hf O O O Hf Hf Hf O O O O O O O Hf O O O O O O O Hf O O Hf Hf Hf O O Hf O O O O Hf O O O O O O Hf O O O Zr O O Tm O O O O O O O O O Zr Tm Tm Tm Zr Zr", "tags": "1001110111111100000110001101011101111010101110000101000111010000011100012222111221212111111121221122212122212222111211122112121221112211221122121111111111111111111111", "positions_angstrom": [[6.656, 10.181, 11.341], [4.524, 10.298, 5.726], [1.972, 4.996, 6.272], [3.273, 10.37, 9.78], [2.132, 5.695, 10.491], [4.331, 3.724, 12.171], [3.104, 3.962, 6.842], [0.722, 5.537, 11.271], [6.098, 8.974, 12.276], [0.991, 8.99, 9.932], [0.687, 6.057, 12.765], [1.337, 2.451, 11.859], [2.902, 2.917, 12.387], [7.263, 4.517, 10.745], [4.598, 0.019, 7.364], [3.506, 0.895, 5.062], [0.924, 6.164, 6.737], [7.426, 4.479, 6.119], [9.435, 8.549, 8.436], [1.414, 4.637, 15.136], [9.479, -0.127, 17.07], [1.912, 10.171, 6.667], [0.801, 6.593, 8.306], [9.848, 1.529, 6.07], [9.076, 0.186, 12.318], [7.948, 3.56, 14.624], [3.828, 8.836, 5.502], [7.752, 2.004, 10.859], [4.62, 3.964, 6.175], [1.581, 7.276, 16.517], [4.389, 6.596, 9.505], [0.1, 7.722, 9.294], [3.237, 8.404, 8.02], [5.689, 2.867, 12.211], [0.585, 3.825, 11.384], [9.73, 5.477, 16.266], [1.876, 10.204, 10.619], [7.57, 10.186, 7.319], [8.107, 3.439, 13.025], [2.565, 8.672, 6.546], [1.319, 1.284, 10.71], [9.697, 3.078, 6.476], [7.202, 3.218, 11.705], [5.888, 7.633, 11.379], [5.733, 7.417, 9.787], [2.15, 1.126, 5.945], [9.974, 0.565, 7.383], [9.91, 5.659, 6.353], [6.497, 2.114, 6.706], [3.483, 5.31, 9.713], [7.138, 0.727, 6.135], [8.078, 0.442, 11.104], [8.919, 4.444, 6.825], [8.658, 4.427, 8.443], [4.135, 9.626, 8.648], [7.279, 4.947, 9.185], [5.493, 8.891, 9.158], [3.07, 6.888, 17.026], [6.092, 4.233, 8.321], [2.18, 9.842, 12.162], [2.488, 2.455, 6.841], [8.942, 10.105, 8.201], [6.124, 3.7, 6.778], [1.508, 7.546, 6.063], [8.492, 1.073, 5.291], [6.992, 6.561, 9.183], [8.75, 0.085, 9.696], [10.207, 6.616, 10.474], [3.309, 4.565, 8.307], [6.03, 0.002, 5.19], [0.724, 1.404, 5.213], [4.308, 4.365, 10.729], [3.336, 2.162, 22.117], [5.086, 3.278, 22.399], [-0.161, 4.689, 21.917], [5.079, 4.649, 23.868], [1.59, 7.044, 20.192], [5.046, 4.064, 18.2], [6.855, 6.872, 19.848], [6.839, 0.696, 23.508], [6.837, 9.939, 21.926], [6.678, 2.809, 18.124], [1.585, 9.899, 23.88], [3.532, 6.743, 19.834], [6.833, 7.413, 22.109], [6.98, 0.322, 18.284], [0.512, 9.102, 14.406], [3.378, 1.294, 14.779], [0.282, 8.974, 16.598], [3.463, 1.626, 19.983], [10.225, 6.509, 19.614], [3.151, 0.962, 16.871], [3.324, 4.689, 21.917], [7.991, 6.427, 16.608], [8.59, 3.277, 22.402], [8.583, 4.652, 23.869], [3.739, 2.47, 18.2], [5.079, 3.038, 20.268], [8.591, 9.9, 23.878], [5.086, 9.9, 23.882], [5.084, 8.53, 22.409], [5.142, 9.61, 18.643], [3.333, 9.938, 21.925], [3.927, 6.802, 15.673], [-0.162, 2.162, 22.119], [3.33, 5.94, 23.502], [1.587, 3.28, 22.405], [6.922, 1.787, 19.847], [-0.162, 9.94, 21.921], [-0.168, 7.414, 22.112], [5.09, 1.842, 23.928], [1.579, 7.093, 23.932], [0.152, 4.613, 18.818], [5.025, 8.149, 20.296], [4.794, -0.262, 16.749], [3.338, 0.693, 23.508], [8.864, 0.941, 19.949], [3.09, 0.062, 18.768], [6.791, 8.26, 18.409], [1.589, 1.842, 23.935], [5.084, 7.09, 23.93], [10.274, 8.072, 18.382], [3.689, 7.963, 18.139], [6.831, 5.943, 23.498], [1.803, 2.519, 16.438], [6.829, 4.688, 21.913], [1.912, 0.054, 13.947], [8.584, 8.53, 22.405], [-0.162, 0.691, 23.509], [9.637, 2.374, 17.808], [5.25, 5.608, 19.646], [10.106, 2.651, 19.698], [6.84, 2.163, 22.114], [8.58, 7.092, 23.929], [9.243, 7.882, 15.696], [1.599, 2.52, 20.281], [1.582, 8.53, 22.405], [3.332, 7.413, 22.118], [5.252, 0.526, 20.085], [8.627, 7.877, 20.388], [1.583, 4.65, 23.879], [8.588, 1.843, 23.935], [1.837, 10.184, 16.154], [-0.168, 5.944, 23.502], [8.39, 3.362, 20.351], [4.274, 3.982, 16.115], [7.557, 5.134, 14.885], [2.869, 3.348, 14.803], [0.993, 1.728, 13.316], [4.841, 9.356, 13.223], [8.878, 9.623, 14.074], [7.465, 0.068, 15.374], [6.204, 5.325, 17.12], [4.322, 4.601, 13.56], [9.256, 2.955, 15.409], [6.463, 7.299, 15.592], [8.28, 6.056, 18.677], [3.156, 5.597, 18.072], [6.805, 2.677, 15.345], [7.24, 8.608, 13.378], [7.883, 1.534, 16.691], [8.664, 9.579, 18.917], [5.794, 9.232, 15.09], [0.43, 6.513, 14.735], [5.42, 5.51, 15.235], [0.196, 3.801, 16.749]]}, "notes_on_the_results": {"known_limit": "Where our DFT code holds a lanthanide's 4f shell in the core, it uses pslibrary's PAW files with an added f projector. That projector was set by agreement with VASP, so a repeat in VASP isn't wholly independent. "}, "run_times": ["melt and quench of 2 cells with the learned potential PET-MAD, 64 runs (166 atoms): 2,627 to 6,850 s each on 4 vCPUs (AMD EPYC, Intel Xeon).", "r²SCAN relaxation in our DFT code, 128 runs (166 atoms): 137 to 1,995 s each on 16 vCPUs (AMD EPYC, Intel Xeon).", "HSE06 single point in our DFT code, 4 runs (166 atoms): 693 to 1,357 s each on 16 vCPUs (AMD EPYC, Intel Xeon)."]}